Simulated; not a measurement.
{"formula": "NiSi", "space_group": "Pnma", "property": "the elastic constants, and the bulk, shear and Young's moduli", "method": {"name": "small strains, starting from the crystal as relaxed in vdW-DF3-opt2", "program": "VASP 6.6.1", "run_in": "vdW-DF3-opt2", "as_run": ["VASP strained the relaxed crystal, in vdW-DF3-opt2."], "in_general": "The cell is strained slightly along each independent direction, its atoms are relaxed, and the elastic constants are read from the stresses, in the ground state's own method and magnetic order. The moduli are Hill's means for a dense polycrystal at 0 K. They say how a perfect crystal gives at first, and nothing of when it yields or breaks. Our DFT code, VASP or ABINIT gives the forces and stresses, and our own scripts fit the constants to them. Outside our DFT code they also relax the atoms, and they correct VASP's stress for its cutoff."}, "notes": ["VASP strained the relaxed crystal, in vdW-DF3-opt2."], "caution": "Some of these results are doubtful; see the notes after them.", "values": {"bulk_modulus_in_GPa": 172, "shear_modulus_in_GPa": 83, "Young's_modulus_in_GPa": 214}, "structure": {"cell": {"a": 5.164, "b": 3.351, "c": 5.584}, "sites": [["Ni", "4c", 0.008, 0.25, 0.1884], ["Si", "4c", 0.1804, 0.25, 0.5844]], "relaxed_in": "vdW-DF3-opt2", "starting_structure": "a measured one from the Crystallography Open Database"}, "notes_on_the_results": {"notes": ["Elastic constants in GPa (atoms relaxed under strains of about 2%, x along a and y in the plane of a and b): C₁₁ = 273, C₁₂ = 166, C₁₃ = 99.1, C₂₂ = 224, C₂₃ = 147, C₃₃ = 239, C₄₄ = 108, C₅₅ = 133, C₆₆ = 130.", "A polycrystal, by Hill's mean: bulk modulus 172 GPa, shear modulus 82.9 GPa, Young's modulus 214 GPa, Poisson's ratio 0.29. The crystal is so anisotropic that the mean is only a rough guide, since Reuss's and Voigt's bounds put the shear modulus between 70.1 and 95.7 GPa."]}, "run_times": {"this_calculation": ["The learned potential PET-OMat, finite-difference Hessian to precondition DFT's relaxation, 6 runs (8 atoms): 9 to 11 s each on 4 vCPUs (Intel Xeon), summing to 60 s.", "VASP, vdW-DF3-opt2 relaxation in a fixed cell for the elastic constants, 6 runs (8 atoms, 3,120 k-points): from 34 min (3 steps) to 53 min (4 steps) on 16 vCPUs, summing to 4.1 h.", "Together these used 66 vCPU-hours."]}}